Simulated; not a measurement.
{"formula": "MgCo3Si7", "space_group": "R-3c", "property": "orbital make-up of the electronic states", "method": {"name": "r²SCAN, with Löwdin's projections of the states", "program": "our DFT code", "known_error": "In our tests on 61 crystals, our DFT code and VASP agreed within 0.05 eV on a centre and 1 point on a share nine times in ten, but another choice of orbitals often changes a share by 10 to 60% of itself, and typically moves a centre by 0.1 eV, or by 0.3 for an early metal's d and 0.7 for a metal's p."}, "notes": ["Our DFT code projects the states on free atoms' orbitals, made orthogonal by Löwdin's method, and our own script averages over energy, so counts and shares are approximate.", "A shell's centre is the mean energy of the middle 80% of its filled states, over all its element's atoms, and its marks are the means around their 10% and 90% points. Its count includes its share of the bonds, so a formally empty shell has one too.", "Energies are from the Fermi level, and states are counted down to −12 eV, or −17 for Si 3p. A shell may have gaps between its marks, so its centre is a mean and needn't be a level. Weight in a distant band can pull a mark far out, and the centre too.", "Densities of states are of both spins, and are converged to about 5%, except beside narrow peaks and in dips. Those at the Fermi level are averaged over about 0.1 eV, so beside a steep edge they take in its tail.", "The rest of the states lies in shells that aren't named, such as most elements' outer s, or in no orbital, as between the atoms. Most metals' empty p shells aren't projected on, so their neighbours' counts and shares take in part of that weight.", "The remaining notes are on the crystal's structure and ground state.", "r²SCAN puts the magnetic metals Cr, Fe and Co too low in energy beside many of their compounds, so one that has been made can seem unstable, most of all where that element is among its competing phases."], "values": {"filled_shells": {"Co 3d": {"electrons_per_atom": 8.1, "centre_eV": -2.09, "lower_mark_eV": -4.3, "upper_mark_eV": -0.9}, "Si 3p": {"electrons_per_atom": 2.8, "centre_eV": -4.71, "lower_mark_eV": -10.1, "upper_mark_eV": -1.1}}, "states_at_the_fermi_level_per_eV_per_atom": 0.27, "mean_states_per_eV_per_atom_in_ranges_from_the_fermi_level": {"−1.5 to 0 eV": 0.75, "−0.3 to 0 eV": 0.36, "0 to 0.3 eV": 0.2, "0 to 1.5 eV": 0.2}, "shares_at_the_fermi_level_percent": {"Si 3p": 43, "Co 3d": 28, "the rest": 29}, "states_at_the_fermi_level_per_eV_per_atom_of_its_element": {"Co 3d": 0.28, "Si 3p": 0.18}}, "structure": {"cell": {"a": 7.161, "c": 18.89}, "sites": [["Mg", "6b", 0, 0, 0], ["Co", "18e", 0.3228, 0, 0.25], ["Si", "6a", 0, 0, 0.25], ["Si", "36f", 0.0136, 0.2108, 0.1368]], "relaxed_in": "r²SCAN", "starting_structure": "a guess, made by putting other elements into another crystal's structure, and relaxing or resizing it with learned potentials"}, "ground_state": {"method": "r²SCAN", "program": "our DFT code", "energy_above_hull_meV_per_atom": 112, "magnetic_order": "none"}, "notes_on_the_results": {"notes": ["Within 1.5 eV of the Fermi level the density of states, per eV and atom and averaged over about 0.1 eV, is highest (1.39) at −1.45 eV. It stays above half of that from −2.98 to −0.83 eV, which reaches beyond those 1.5 eV. Within 1.5 eV of the Fermi level it is lowest (0.036) at +0.65 eV."]}, "run_times": {"this_property": ["Our DFT code, r²SCAN single point with density of states (22 atoms, 6×6×6 k-mesh, 11×11×11 k-mesh for the density of states): 36 s on 16 vCPUs (Intel Xeon)."]}}